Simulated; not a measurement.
{"formula": "Sc6BiSb3As2", "space_group": "C2/m", "property": "plasma frequency and Fermi velocity", "method": {"name": "r²SCAN", "program": "The DFT code and BoltzTraP2 26.3.1", "known_error": "In our tests on 28 metals, its plasma frequencies missed the measured ones by 13% in the median and were mostly too high, most of all in the magnets Fe and FeSn, at 1.7 and 2.6 times the measured."}, "notes": ["BoltzTraP2 interpolated the bands from 1453 irreducible k-points. The sums over the Fermi surface are at 300 K, without spin–orbit coupling. The plasma frequency is Drude's, unscreened. All electrons are taken to have one mean free path λ, which isn't calculated. Correlations that make electrons heavier are left out."], "structure": {"cell": {"a": 17.773, "b": 4.061, "c": 8.202, "beta": 103.38}, "sites": [["Sc", "4i", 0.1723, 0, 0.5732], ["Sc", "4i", 0.1717, 0, 0.1012], ["Sc", "4i", 0.4918, 0, 0.7405], ["Bi", "2a", 0, 0, 0], ["Sb", "2c", 0, 0, 0.5], ["Sb", "4i", 0.3371, 0, 0.1682], ["As", "4i", 0.3313, 0, 0.6638]], "relaxed_in": "r²SCAN", "starting_structure": "a calculated one from the Alexandria database"}, "values": {"plasma_frequency_eV": 2.45, "rms_fermi_velocity_1e5_m_per_s": 6.0, "resistivity_times_mean_free_path_1e-16_ohm_m2": 50.4, "lowest_plasma_frequency_eV": 2.32, "highest_plasma_frequency_eV": 2.56, "resistivity_times_mean_free_path_along_best_axis_1e-16_ohm_m2": 44.8, "resistivity_times_mean_free_path_along_worst_axis_1e-16_ohm_m2": 56.3}, "ground_state": {"method": "r²SCAN", "program": "dft", "energy_above_hull_meV_per_atom": 32, "magnetic_order": "none"}, "notes_on_the_results": {"notes": ["The plasma frequency is 2.56 eV normal to the bc plane, 2.46 along b and 2.32 along c, with a root mean square of 2.45. On their own k-mesh, these sums have 0.15 states per eV and atom at the Fermi level.", "The resistivity times λ is 44.8 × 10⁻¹⁶ Ω m² normal to the bc plane, 51.6 along b and 56.3 along c, with a harmonic mean of 50.4."]}, "run_times": {"this_property": ["r²SCAN single point with band energies, 7 runs (12 atoms, 160 k-points): from 15 s (bands at 85 k-points) to 70 s (bands at 1,453 k-points) on 16 vCPUs (AMD EPYC), summing to 3.6 min.", "BoltzTraP2, band interpolation and Boltzmann transport, 4 runs (12 atoms, 5 bands): from 3 s (205 irreducible k-points) to 14 s (1,453 irreducible k-points) on 4 vCPUs (AMD EPYC), summing to 26 s.", "Together these used 60 vCPU-minutes."]}}